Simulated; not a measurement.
{"formula": "LiCoPO4", "space_group": "C2/c", "property": "band gap", "method": {"name": "HSE06, without phonons or spin–orbit coupling", "program": "dft", "known_error": "In our tests on 44 magnetic insulators of 3d metals, HSE06 missed the measured gap, mostly an edge of absorption, by 0.7 eV on average, and was usually too wide."}, "notes": ["Whether the gap is direct is judged in the zone of the magnetic cell, which is twice as large as the crystal's primitive cell and folds its bands.", "Excitations within a partly filled d shell can absorb light far below this gap.", "The remaining notes are on the crystal's structure and ground state.", "r²SCAN+U can choose the wrong magnetic order, or give one to a crystal that really has none.", "With a U, an order of the d orbitals can distort a crystal far more than it really does."], "values": {"band_gap_eV": 4.61, "gap_type": "direct", "least_direct_gap_eV": 4.61, "sizes_of_the_largest_moments_within_atomic_spheres_μB": {"Co": 2.63}}, "measured": ["Measured on LiCoPO4 (Pnma): optical gap 4.6 eV (powder, main absorption edge in diffuse reflectance).", "Measured on LiCoPO4 (Pnma): ordered moment 3.54 μB (for Co, at a low temperature, by neutron diffraction, on a single crystal)."], "structure": {"cell": {"a": 5.447, "b": 8.168, "c": 6.18, "beta": 90.32}, "sites": [["Li", "4e", 0, 0.3293, 0.25], ["Co", "4a", 0, 0, 0], ["P", "4e", 0, 0.6483, 0.25], ["O", "8f", 0, 0.2469, 0.5459], ["O", "8f", 0.228, 0.4681, 0.7507]], "relaxed_in": "r²SCAN+U (U = 2.3 eV on Co)", "starting_structure": "a calculated one from the Materials Cloud three-dimensional crystals database, as copied in the data set Massive Atomic Diversity"}, "ground_state": {"method": "r²SCAN+U", "program": "dft", "energy_above_hull_meV_per_atom": 0, "band_gap_eV": 3.44, "magnetic_order": "antiferromagnetic"}, "notes_on_the_results": {"notes": ["The remaining notes are on the crystal's structure and ground state.", "The crystal's structure is within 0.1 Å of space group Cmcm.", "The crystal's relaxation began in space group Cmcm with 14 atoms in the primitive cell, and didn't keep that symmetry."]}, "run_times": {"this_property": ["HSE06 single point with band energies (28 atoms, 24 k-points, bands at 4 k-points, spin-polarised): 68 s on 16 vCPUs (Intel Xeon)."]}}